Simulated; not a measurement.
{"formula": "SrBeF4", "space_group": "P2_1/c", "property": "large polarons", "method": {"name": "r²SCAN, by Fröhlich's model and Feynman's solution of it, from the band masses, the Born charges and the vibrations at Γ", "program": "dft", "known_error": "In our tests on six simple semiconductors and halides, the electrons' coupling lay within 20% of the value that follows from measurements in five (listed by Devreese, arXiv:cond-mat/0004497) and was half of it in CuCl (whose measured phonon we took from memory), and holes, edges of d or f bands and compounds of Pb, Bi or Po weren't tested."}, "notes": ["Masses are in electron masses, at the polar phonons' energy from each band edge, and α is the Fröhlich coupling. The model leaves out short-range forces, which can trap a carrier whatever its α.", "The remaining notes are on the crystal's structure and ground state.", "The gap of a halide in r²SCAN is typically 25 to 35% too narrow, by our tests."], "values": {"electron_frohlich_coupling": 4.51, "electron_polaron_binding_meV": 222, "electron_polaron_mass_m_e": 1.7, "hole_frohlich_coupling": null, "hole_polaron_binding_meV": null, "hole_polaron_mass_m_e": null, "mean_longitudinal_polar_phonon_meV": 46}, "structure": {"cell": {"a": 5.315, "b": 8.209, "c": 8.572, "beta": 127.76}, "sites": [["Sr", "4e", 0.0357, 0.1907, 0.3334], ["Be", "4e", 0.4318, 0.5475, 0.6835], ["F", "4e", 0.2064, 0.0889, 0.6794], ["F", "4e", 0.2395, 0.6811, 0.528], ["F", "4e", 0.3036, 0.5464, 0.8047], ["F", "4e", 0.4105, 0.1221, 0.1009]], "relaxed_in": "r²SCAN", "starting_structure": "a calculated one from the Materials Project"}, "ground_state": {"method": "r²SCAN", "program": "dft", "energy_above_hull_meV_per_atom": 7, "magnetic_order": "none"}, "notes_on_the_results": {"notes": ["ε∞ is 2.10 and ε₀ is 7.27, and 1/ε∞ − 1/ε₀, as a mean over directions, is 0.339. The longitudinal polar modes that screen most lie between 24 and 116 meV. One mean stands for them only roughly.", "Electrons, at Γ: the conductivity mass is 0.55, and α uses ⟨√m⟩² = 0.55. Summed over the polar modes, α is 4.51, and with a mean phonon of 46 meV the length √(ħ/2mω) is 12.3 Å. The polaron is bound by 222 meV, and its mass is 1.7.", "Holes, at Γ: the conductivity mass is 9.1, and α uses ⟨√m⟩² = 12. Summed over the polar modes, α is 20.87, and with a mean phonon of 46 meV the length √(ħ/2mω) is 2.6 Å. The polaron is bound by 2270 meV, and its mass is 52000. With the band's anisotropy, the coupling adds to the polaron's mass, to first order, as α = 30.31 would in a round band. By direction and band, the masses run from about 2.2 to 36 or more, so one mass stands for them only roughly. The polaron's binding and mass are unsure, since so strongly coupled a carrier may well trap itself and hop, which a large polaron's model doesn't describe. Many carriers would lie further from the edge than the band was followed, so the conductivity mass and the polaron's mass are rough. None of these numbers for the holes counts as a value, since in r²SCAN another valley, or a flat stretch of the band, lies within 0.05 eV of their edge, and the model leaves that out.", "Each band within 0.12 eV of an edge is calculated out to 0.4 Å⁻¹ from it, and interpolated smoothly between the calculated directions. The conductivity mass is from the carriers' mean squared speed in those bands, by Boltzmann's weights. Their kT is set to two fifths of the phonons' energy, so that a parabolic band's current would be carried at that energy.", "For the coupling and the range of masses, a band is taken as a parabola in each direction, which understates α and the polaron's mass where it flattens further out. Where it doesn't reach the phonons' energy, the parabola is fitted where it comes nearest to that, and is rough. In the coupling, a split-off band counts by its Boltzmann factor at 300 K, or is left out if it's over 0.04 eV away and flat in some direction. A polaron's mass is the conductivity mass times the factor that Feynman's whole solution gives for the ellipsoid that best fits its band.", "The remaining notes are on the crystal's structure and ground state.", "The crystal lies 7 meV per atom above another structure of this formula, one built by analogy with a form of SrBeH₄, in space group P2_1/c too but with its atoms arranged differently."]}, "run_times": {"this_property": ["r²SCAN DFPT Γ-point phonons, permittivity and Born charges with their ground state (24 atoms, 36 k-points, further k-points of its own for the field's response): 5 s on one H100 GPU.", "r²SCAN single point with band energies (24 atoms, 36 k-points, bands at 105 k-points): 15 s on 16 vCPUs (AMD EPYC).", "Together these used 4.0 vCPU-minutes and 5 s of an H100."]}}